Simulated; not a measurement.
{"subject": "Diffusion of Sb along the Σ5 (210)[001] symmetric tilt boundary of Cu (fcc)", "series": ["Solutes and the host's own atoms diffusing along the Σ5 (210)[001] symmetric tilt boundary of Cu (fcc), in which the moving element changes", "Diffusion of Sb along grain boundaries of Cu (fcc), in which the boundary changes", "Diffusion of Sb along the Σ5 (210)[001] symmetric tilt boundary of metals, in which the host changes"], "method": "Plane-wave PAW r²SCAN, at a cutoff of 450 eV, with no spin–orbit coupling, zero-point energy, tunnelling or entropy. The periodic cell has 180 sites and one defect, 8.8 Å from its images. Its size is fixed, as are the atoms at its second boundary, 12.3 Å away. The perfect crystal's cell has 108 sites, and meshes that are about as dense. A learned potential proposed the defect's forms and the hops between them, some of several atoms at once, within about 4.5 Å of the boundary. An optimiser of ours then relaxed on r²SCAN's forces the forms that might be lowest, and the forms and saddles of the lowest routes, aiming at 0.03 eV/Å, on 4 k-points and with a Gaussian smearing of 0.25 eV. Those runs had no spin. It passed by those of the host's hops that the potential, corrected by the case's DFT results, put about 0.3 eV or more under their route's top. Hops in which atoms pass from site to site in a ring round the cell were left out. Each relaxed hop was traced from end to end, in steps that move no atom by more than about 1 Å, so a short one may have no points but its ends and its top. No frequencies were calculated. Each energy is a single point on 27 k-points, with a search for lower electronic states, extrapolated from a smearing of 0.15 eV. There the program solves a few k-points and interpolates to the rest, and the search's trials take a coarser mesh. The other methods are such single points on r²SCAN's deciding structures, on 27 k-points, scaled to their own volume of Cu: PBEsol (360 eV, lengths × 0.9964) and RPBE (360 eV, lengths × 1.0269). Lengths, charges and moments are r²SCAN's. A route is a chain of hops that carries Sb on without end, at least partly along the named direction, and its migration barrier is its highest point over that defect's lowest form. A guest and its vacancy or extra atom travel together, within about half the cell's width, so routes on which they part are left out. Each activation energy counts from the lowest state in its own cell, so where the boundary binds the mover it can have a higher one than the crystal and still carry more. An activation energy adds the cost of forming that defect from the lowest state of Sb in the same cell, with the host's atoms taken from or given to the perfect crystal.", "known_errors": "In random cases without a gap, a second search, twice as hard and on another potential, changed the easiest direction's value by 0.03 eV on average (2% of the mean value), and by over 0.1 eV in 4 of 32, and the other direction's by 0.02 eV on average (1% of the mean value), and by over 0.1 eV in 3 of 32. In tests, mostly of metals' grain boundaries, a new search in a cell of about twice the area changed the easiest direction's value by 0.15 eV on average (8% of the mean value), and by over 0.1 eV in 7 of 12, and the other direction's by 0.13 eV on average (6% of the mean value), and by over 0.1 eV in 3 of 11. One ordered boundary or interface at 0 K isn't a real one, which is more disordered and has many routes.", "lab_check": "This sort missed its lab check, of activation energies in metals. Differences between guests in one metal were off by 0.41 eV, or 148% of their measured size. Differences between metals' self-diffusion were off by 0.50 eV, or 54% of their measured size. Most guests' measurements are of the triple product, which includes segregation, and were compared with the route's top over the guest in the perfect crystal. The median of three of our higher-energy boundaries stood for a polycrystal. Each was taken in its easiest direction, though a real polycrystal needs the harder ones too.", "clean_boundary": {"method": "r²SCAN", "crystal": "fcc", "sigma": 5, "disorientation_deg": 36.87, "energy_J_m2": 0.999, "excess_volume_A": 0.35, "work_of_separation_J_m2": 2.86, "roomiest_hole_radius_A": 2.02, "roomiest_hole_radius_in_the_bulk_A": 1.79, "repeat_in_coincidence_cells": 1, "found_by": "A search of 1,082 trials on interatomic potentials, ranked by the learned PET-MAD, varied the grains' slide, the boundary's number of atoms and its repeat, at the crystal's composition. r²SCAN relaxed the lowest candidates, and this is the lowest of those that ended soundly, or the simplest that ties with it."}, "doubts": ["Some of these results are doubtful; see the notes after them."], "in_the_perfect_crystal": [{"defect": "Sb on a site", "searched": {"PET-MAD": {"starts": 5, "forms": 1}, "r²SCAN": {"forms": 1}}, "forms": [{"form": "A", "Sb": {"neighbours_A": {"Cu": [2.62, 2.62, 2.62, 2.62, 2.62, 2.62, 2.62, 2.62, 2.62, 2.62, 2.62, 2.62]}, "next_atom_beyond_those_A": 3.6, "Voronoi_volume_A3": 12.7, "from_the_nearest_Cu_site_A": 0.0, "Bader_charge_e": 0.09}, "over_the_lowest_form_eV": {"r²SCAN": 0.0}}], "lowest_form_over_the_lowest_state_of_Sb_here_eV": {"r²SCAN": 0.0, "PBEsol": 0.0, "RPBE": 0.0}}, {"defect": "Sb in place of Cu, with one Cu vacancy", "searched": {"PET-MAD": {"starts": 20, "forms": 5, "paths": 9}, "r²SCAN": {"forms": 2, "paths": 2, "further_tops_looked_at": 1}}, "forms": [{"form": "A", "Sb": {"neighbours_A": {"Cu": [2.56, 2.56, 2.56, 2.56, 2.61, 2.61, 2.68, 2.68, 2.69, 2.69, 2.72]}, "next_atom_beyond_those_A": 3.44, "Voronoi_volume_A3": 14.0, "from_the_nearest_Cu_site_A": 0.18, "Bader_charge_e": 0.09}, "emptiest_Cu_site_before_it_was_emptied": {"neighbours_A": {"Cu": [2.53, 2.53, 2.53, 2.53, 2.53, 2.53, 2.53, 2.53, 2.53, 2.53, 2.53, 2.53]}, "next_atom_beyond_those_A": 3.58, "Voronoi_volume_A3": 11.4}, "nearest_atom_to_that_site_now_A": 2.34, "Sb_to_that_A": 2.34, "over_the_lowest_form_eV": {"r²SCAN": 0.0}}, {"form": "B", "Sb": {"neighbours_A": {"Cu": [2.61, 2.62, 2.62, 2.62, 2.62, 2.62, 2.62, 2.63, 2.63, 2.63, 2.63, 2.63]}, "next_atom_beyond_those_A": 3.58, "Voronoi_volume_A3": 12.8, "from_the_nearest_Cu_site_A": 0.02, "Bader_charge_e": 0.09}, "emptiest_Cu_site_before_it_was_emptied": {"neighbours_A": {"Cu": [2.53, 2.53, 2.53, 2.53, 2.53, 2.53, 2.53, 2.53, 2.53, 2.53, 2.53, 2.53]}, "next_atom_beyond_those_A": 3.58, "Voronoi_volume_A3": 11.4}, "nearest_atom_to_that_site_now_A": 2.43, "Sb_to_that_A": 4.36, "over_the_lowest_form_eV": {"r²SCAN": 0.42}}], "lowest_form_over_the_lowest_state_of_Sb_here_eV": {"r²SCAN": 0.73, "PBEsol": 0.84, "RPBE": 0.65}, "main_hops": [{"hop": 1, "between_forms": ["A", "A"], "atoms_that_move_A": [["Sb", 2.16]], "Sb_at_the_top": {"neighbours_A": {"Cu": [2.45, 2.45, 2.45, 2.45, 2.8, 2.8, 2.8, 2.8]}, "next_atom_beyond_those_A": 3.33, "Voronoi_volume_A3": 15.6, "Bader_charge_e": 0.16}, "top_over_its_two_ends_eV": {"r²SCAN": [0.56, 0.56]}, "top_over_the_lowest_form_eV": {"r²SCAN": 0.56}}, {"hop": 2, "between_forms": ["A", "B"], "atoms_that_move_A": [["Cu", 2.42]], "Cu_at_the_top": {"neighbours_A": {"Cu": [2.33, 2.34, 2.35, 2.36]}, "next_atom_beyond_those_A": 2.7, "Voronoi_volume_A3": 14.5, "Bader_charge_e": 0.08}, "top_over_its_two_ends_eV": {"r²SCAN": [0.89, 0.48]}, "top_over_the_lowest_form_eV": {"r²SCAN": 0.89}}], "lowest_route_in_any_direction": {"hops_in_a_repeat": 7, "repeat_A": 2.53, "highest_hop": 2, "migration_barrier_eV": {"r²SCAN": 0.89, "PBEsol": 0.89, "RPBE": 0.76}}}, {"defect": "Sb as an interstitial, or on a site beside an interstitial Cu atom", "not_calculated": "The learned potential put this defect's forms, and any routes that it found, over 1 eV above another's."}], "at_the_boundary": [{"defect": "Sb on a site", "searched": {"PET-MAD": {"starts": 22, "forms": 6}, "r²SCAN": {"forms": 1}}, "forms": [{"form": "A", "Sb": {"height_A": 0.0, "neighbours_A": {"Cu": [2.69, 2.69, 2.69, 2.69, 2.72, 2.72, 2.72, 2.72, 2.73, 2.73, 2.76, 2.76]}, "next_atom_beyond_those_A": 3.57, "Voronoi_volume_A3": 14.7, "from_the_nearest_Cu_site_A": 0.04, "Bader_charge_e": 0.07}, "over_the_lowest_form_eV": {"r²SCAN": 0.0}}]}, {"defect": "Sb in place of Cu, with one Cu vacancy", "searched": {"PET-MAD": {"starts": 219, "forms": 158, "paths": 149}, "r²SCAN": {"forms": 10, "paths": 11, "further_tops_looked_at": 2}}, "forms": [{"form": "A", "Sb": {"height_A": 0.05, "neighbours_A": {"Cu": [2.63, 2.64, 2.68, 2.8, 2.82, 2.83, 2.85, 2.89, 2.94, 3.13, 3.15, 3.21, 3.23]}, "next_atom_beyond_those_A": 3.32, "Voronoi_volume_A3": 16.5, "from_the_nearest_Cu_site_A": 1.08, "Bader_charge_e": 0.05}, "emptiest_Cu_site_before_it_was_emptied": {"height_A": 1.13, "neighbours_A": {"Cu": [2.27, 2.4, 2.44, 2.44, 2.45, 2.45, 2.47, 2.62, 2.62, 2.7]}, "next_atom_beyond_those_A": 3.44, "Voronoi_volume_A3": 11.8}, "nearest_atom_to_that_site_now_A": 1.18, "Sb_to_that_A": 1.18, "over_the_lowest_form_eV": {"r²SCAN": 0.0}}, {"form": "B", "Sb": {"height_A": 1.37, "neighbours_A": {"Cu": [2.58, 2.58, 2.61, 2.61, 2.61, 2.61, 2.85, 2.91, 2.92, 2.93, 3.0, 3.11]}, "next_atom_beyond_those_A": 3.5, "Voronoi_volume_A3": 15.2, "from_the_nearest_Cu_site_A": 0.33, "Bader_charge_e": 0.1}, "emptiest_Cu_site_before_it_was_emptied": {"height_A": 1.13, "neighbours_A": {"Cu": [2.27, 2.4, 2.44, 2.44, 2.45, 2.45, 2.47, 2.62, 2.62, 2.7]}, "next_atom_beyond_those_A": 3.44, "Voronoi_volume_A3": 11.8}, "nearest_atom_to_that_site_now_A": 1.81, "Sb_to_that_A": 2.29, "over_the_lowest_form_eV": {"r²SCAN": 0.48}}, {"form": "C", "Sb": {"height_A": 1.0, "neighbours_A": {"Cu": [2.39, 2.57, 2.57, 2.57, 2.59, 2.61, 2.63, 2.72, 2.77, 2.8]}, "next_atom_beyond_those_A": 3.47, "Voronoi_volume_A3": 14.0, "from_the_nearest_Cu_site_A": 0.17, "Bader_charge_e": 0.06}, "emptiest_Cu_site_before_it_was_emptied": {"height_A": 1.13, "neighbours_A": {"Cu": [2.27, 2.4, 2.44, 2.44, 2.45, 2.45, 2.47, 2.62, 2.62, 2.7]}, "next_atom_beyond_those_A": 3.44, "Voronoi_volume_A3": 11.8}, "nearest_atom_to_that_site_now_A": 1.71, "Sb_to_that_A": 4.77, "over_the_lowest_form_eV": {"r²SCAN": 0.91}}, {"form": "D", "Sb": {"height_A": 1.12, "neighbours_A": {"Cu": [2.4, 2.5, 2.51, 2.58, 2.65, 2.65, 2.7, 2.73, 3.0]}, "next_atom_beyond_those_A": 3.33, "Voronoi_volume_A3": 15.4, "from_the_nearest_Cu_site_A": 0.36, "Bader_charge_e": 0.04}, "emptiest_Cu_site_before_it_was_emptied": {"height_A": 1.67, "neighbours_A": {"Cu": [2.45, 2.45, 2.47, 2.53, 2.53, 2.59, 2.6, 2.6, 2.6, 2.61, 2.61]}, "next_atom_beyond_those_A": 3.34, "Voronoi_volume_A3": 12.5}, "nearest_atom_to_that_site_now_A": 2.13, "Sb_to_that_A": 2.13, "over_the_lowest_form_eV": {"r²SCAN": 1.03}}], "lowest_form_over_the_lowest_state_of_Sb_here_eV": {"r²SCAN": 0.0, "PBEsol": 0.0, "RPBE": 0.0}, "main_hops": [{"hop": 1, "between_forms": ["D", "B"], "atoms_that_move_A": [["Sb", 1.94]], "Sb_at_the_top": {"height_A": 1.17, "neighbours_A": {"Cu": [2.45, 2.47, 2.47, 2.58, 2.58, 2.65, 2.87, 2.93]}, "next_atom_beyond_those_A": 3.13, "Voronoi_volume_A3": 15.8, "Bader_charge_e": 0.05}, "top_over_its_two_ends_eV": {"r²SCAN": [0.01, 0.57]}, "top_over_the_lowest_form_eV": {"r²SCAN": 1.05}}, {"hop": 2, "between_forms": ["one that isn't listed", "D"], "atoms_that_move_A": [["Cu", 1.67]], "Cu_at_the_top": {"height_A": 1.16, "neighbours_A": {"Cu": [2.32, 2.38, 2.39, 2.5, 2.56, 2.62, 2.76, 2.88, 2.92]}, "next_atom_beyond_those_A": 3.05, "Voronoi_volume_A3": 14.6, "Bader_charge_e": 0.03}, "top_over_the_lowest_form_eV": {"r²SCAN": 1.09}}, {"hop": 3, "between_forms": ["A", "C"], "atoms_that_move_A": [["Cu", 2.49], ["Cu", 2.46], ["Sb", 0.95]], "Sb_at_the_top": {"height_A": 0.93, "neighbours_A": {"Cu": [2.41, 2.58, 2.58, 2.58, 2.61, 2.66, 2.66, 2.68, 2.75, 2.77]}, "next_atom_beyond_those_A": 3.45, "Voronoi_volume_A3": 14.0, "Bader_charge_e": 0.05}, "top_over_its_two_ends_eV": {"r²SCAN": [1.15, 0.24]}, "top_over_the_lowest_form_eV": {"r²SCAN": 1.15}}], "lowest_route_along_[001]": {"hops_in_a_repeat": 10, "repeat_A": {"[001]": 1.79, "[1-20]": 4.0}, "highest_hop": 3, "migration_barrier_eV": {"r²SCAN": 1.15, "PBEsol": 1.25, "RPBE": 0.97}}, "lowest_route_along_[1-20]": {"hops_in_a_repeat": 10, "repeat_A": {"[001]": 1.79, "[1-20]": 4.0}, "highest_hop": 3, "migration_barrier_eV": {"r²SCAN": 1.15, "PBEsol": 1.25, "RPBE": 0.97}}}, {"defect": "Sb as an interstitial, or on a site beside an interstitial Cu atom", "searched": {"PET-MAD": {"starts": 146, "forms": 83, "paths": 787}, "r²SCAN": {"forms": 12, "paths": 11, "further_tops_looked_at": 3}}, "forms": [{"form": "A", "Sb": {"height_A": 0.0, "neighbours_A": {"Cu": [2.67, 2.67, 2.68, 2.68, 2.7, 2.7, 2.71, 2.71, 2.74, 2.75, 2.79, 2.79]}, "next_atom_beyond_those_A": 3.52, "Voronoi_volume_A3": 14.7, "from_the_nearest_Cu_site_A": 0.11, "Bader_charge_e": 0.07}, "Cu_atom_farthest_off_a_site": {"height_A": 0.0, "neighbours_A": {"Cu": [2.26, 2.26, 2.34, 2.34, 2.34, 2.35, 2.4, 2.52, 2.56]}, "next_atom_beyond_those_A": 2.94, "Voronoi_volume_A3": 10.4, "from_the_nearest_Cu_site_A": 1.96}, "Sb_to_that_A": 4.29, "host_atoms_well_off_their_sites": 1, "over_the_lowest_form_eV": {"r²SCAN": 0.0}}, {"form": "B", "Sb": {"height_A": 0.0, "neighbours_A": {"Cu": [2.66, 2.66, 2.67, 2.68, 2.69, 2.75, 2.75, 2.78, 2.78, 2.8, 2.8, 2.91, 2.91]}, "next_atom_beyond_those_A": 3.52, "Voronoi_volume_A3": 14.8, "from_the_nearest_Cu_site_A": 0.05, "Bader_charge_e": 0.12}, "Cu_atom_farthest_off_a_site": {"height_A": 0.0, "neighbours_A": {"Cu": [2.3, 2.3, 2.34, 2.34, 2.36, 2.38, 2.38, 2.58, 2.87, 2.88], "Sb": [2.67]}, "next_atom_beyond_those_A": 3.61, "Voronoi_volume_A3": 10.7, "from_the_nearest_Cu_site_A": 2.0}, "Sb_to_that_A": 2.67, "host_atoms_well_off_their_sites": 1, "over_the_lowest_form_eV": {"r²SCAN": 0.1}}, {"form": "C", "Sb": {"height_A": 0.0, "neighbours_A": {"Cu": [2.66, 2.68, 2.68, 2.7, 2.7, 2.71, 2.71, 2.77, 2.78, 2.79, 2.79, 2.8, 2.8]}, "next_atom_beyond_those_A": 3.6, "Voronoi_volume_A3": 14.3, "from_the_nearest_Cu_site_A": 0.16, "Bader_charge_e": 0.08}, "Cu_atom_farthest_off_a_site": {"height_A": 0.0, "neighbours_A": {"Cu": [2.23, 2.24, 2.43, 2.43, 2.44, 2.44, 2.44, 2.44], "Sb": [2.66]}, "next_atom_beyond_those_A": 3.06, "Voronoi_volume_A3": 11.0, "from_the_nearest_Cu_site_A": 1.79}, "Sb_to_that_A": 2.66, "host_atoms_well_off_their_sites": 1, "over_the_lowest_form_eV": {"r²SCAN": 0.31}}, {"form": "D", "Sb": {"height_A": 1.04, "neighbours_A": {"Cu": [2.39, 2.58, 2.59, 2.59, 2.6, 2.61, 2.62, 2.73, 2.79, 2.79]}, "next_atom_beyond_those_A": 3.51, "Voronoi_volume_A3": 14.1, "from_the_nearest_Cu_site_A": 0.11, "Bader_charge_e": 0.05}, "Cu_atom_farthest_off_a_site": {"height_A": 0.0, "neighbours_A": {"Cu": [2.27, 2.28, 2.35, 2.35, 2.36, 2.36, 2.4, 2.55, 2.55]}, "next_atom_beyond_those_A": 2.95, "Voronoi_volume_A3": 10.7, "from_the_nearest_Cu_site_A": 1.94}, "Sb_to_that_A": 3.51, "host_atoms_well_off_their_sites": 1, "over_the_lowest_form_eV": {"r²SCAN": 0.32}}, {"form": "E", "Sb": {"height_A": 1.03, "neighbours_A": {"Cu": [2.39, 2.57, 2.58, 2.59, 2.6, 2.6, 2.62, 2.73, 2.77, 2.78]}, "next_atom_beyond_those_A": 3.41, "Voronoi_volume_A3": 14.1, "from_the_nearest_Cu_site_A": 0.1, "Bader_charge_e": 0.06}, "Cu_atom_farthest_off_a_site": {"height_A": 0.0, "neighbours_A": {"Cu": [2.26, 2.26, 2.34, 2.35, 2.35, 2.35, 2.39, 2.53, 2.53]}, "next_atom_beyond_those_A": 2.92, "Voronoi_volume_A3": 10.4, "from_the_nearest_Cu_site_A": 1.95}, "Sb_to_that_A": 5.46, "host_atoms_well_off_their_sites": 1, "over_the_lowest_form_eV": {"r²SCAN": 0.35}}, {"form": "F", "Sb": {"height_A": 1.06, "neighbours_A": {"Cu": [2.4, 2.56, 2.57, 2.58, 2.58, 2.6, 2.6, 2.61, 2.72, 2.76]}, "next_atom_beyond_those_A": 3.53, "Voronoi_volume_A3": 13.7, "from_the_nearest_Cu_site_A": 0.11, "Bader_charge_e": 0.03}, "Cu_atom_farthest_off_a_site": {"height_A": 0.01, "neighbours_A": {"Cu": [2.25, 2.26, 2.35, 2.35, 2.35, 2.36, 2.37, 2.45, 2.52]}, "next_atom_beyond_those_A": 2.93, "Voronoi_volume_A3": 10.3, "from_the_nearest_Cu_site_A": 1.94}, "Sb_to_that_A": 4.79, "host_atoms_well_off_their_sites": 1, "over_the_lowest_form_eV": {"r²SCAN": 0.38}}], "main_hops": [{"hop": 1, "between_forms": ["E", "one that isn't listed"], "atoms_that_move_A": [["Cu", 2.14], ["Cu", 2.12]], "Cu_at_the_top": {"height_A": 0.31, "neighbours_A": {"Cu": [2.3, 2.3, 2.39, 2.4, 2.44, 2.52, 2.55, 2.78], "Sb": [2.58]}, "next_atom_beyond_those_A": 3.06, "Voronoi_volume_A3": 12.0, "Bader_charge_e": -0.06}, "top_over_the_lowest_form_eV": {"r²SCAN": 1.05}}, {"hop": 2, "between_forms": ["one that isn't listed", "one that isn't listed"], "atoms_that_move_A": [["Cu", 1.74], ["Cu", 1.65], ["Sb", 1.53]], "Sb_at_the_top": {"height_A": 0.07, "neighbours_A": {"Cu": [2.56, 2.64, 2.69, 2.7, 2.74, 2.76, 2.79, 2.79, 2.8, 3.0, 3.12, 3.14, 3.21]}, "next_atom_beyond_those_A": 3.35, "Voronoi_volume_A3": 15.6, "Bader_charge_e": 0.08}, "top_over_the_lowest_form_eV": {"r²SCAN": 1.06}}, {"hop": 3, "between_forms": ["D", "C"], "atoms_that_move_A": [["Sb", 2.58], ["Cu", 2.52], ["Cu", 2.51], ["Cu", 1.99]], "Sb_at_the_top": {"height_A": 0.14, "neighbours_A": {"Cu": [2.54, 2.55, 2.59, 2.6, 2.67, 2.68, 2.79, 2.96, 3.07, 3.09, 3.09, 3.11]}, "next_atom_beyond_those_A": 3.3, "Voronoi_volume_A3": 15.6, "Bader_charge_e": 0.11}, "top_over_its_two_ends_eV": {"r²SCAN": [0.76, 0.76]}, "top_over_the_lowest_form_eV": {"r²SCAN": 1.08}}, {"hop": 4, "between_forms": ["E", "F"], "atoms_that_move_A": [["Cu", 2.4], ["Cu", 2.23]], "Cu_at_the_top": {"height_A": 0.01, "neighbours_A": {"Cu": [2.24, 2.25, 2.31, 2.39, 2.41, 2.52, 2.64, 2.65]}, "next_atom_beyond_those_A": 3.08, "Voronoi_volume_A3": 12.3, "Bader_charge_e": 0.01}, "top_over_its_two_ends_eV": {"r²SCAN": [0.75, 0.71]}, "top_over_the_lowest_form_eV": {"r²SCAN": 1.09}}], "lowest_route_along_[001]": {"hops_in_a_repeat": 12, "repeat_A": {"[001]": 1.79, "[1-20]": 4.0}, "highest_hop": 4, "migration_barrier_eV": {"r²SCAN": 1.09, "PBEsol": 1.12, "RPBE": 0.92}}, "lowest_route_along_[1-20]": {"hops_in_a_repeat": 12, "repeat_A": {"[001]": 1.79, "[1-20]": 4.0}, "highest_hop": 4, "migration_barrier_eV": {"r²SCAN": 1.09, "PBEsol": 1.12, "RPBE": 0.92}}}], "result": {"in the perfect crystal": {"carried_in_r²SCAN_by": "Sb in place of Cu, with one Cu vacancy", "activation_energy_eV": {"r²SCAN": 1.63, "PBEsol": 1.73, "RPBE": 1.41}}, "along [001]": {"carried_in_r²SCAN_by": "Sb in place of Cu, with one Cu vacancy", "activation_energy_eV": {"r²SCAN": 1.15, "PBEsol": 1.25, "RPBE": 0.97}}, "along [1-20]": {"carried_in_r²SCAN_by": "Sb in place of Cu, with one Cu vacancy", "activation_energy_eV": {"r²SCAN": 1.15, "PBEsol": 1.25, "RPBE": 0.97}}, "segregation_energy_eV_negative_if_bound": {"r²SCAN": -0.97, "PBEsol": -1.03, "RPBE": -0.83}, "easiest_top_over_the_lowest_state_in_the_perfect_crystal_eV": {"r²SCAN": 0.17, "PBEsol": 0.22, "RPBE": 0.14}, "easiest_direction_less_the_perfect_crystal_eV": {"r²SCAN": -0.48, "PBEsol": -0.49, "RPBE": -0.44}, "agreement": "The methods agree on the sign. In r²SCAN, PBEsol and RPBE the activation energy is lower along the boundary. They span 0.05 eV, or 10% of the largest.", "with_the_segregation_energy_counted": {"about": "That difference plus the segregation energy is the change in the activation energy of the flux of Sb, while it's dilute and in equilibrium with the perfect crystal. A strongly bound one soon fills its sites, and then gains less.", "easiest_direction_less_the_perfect_crystal_eV": {"r²SCAN": -1.46, "PBEsol": -1.52, "RPBE": -1.27}, "agreement": "The methods agree on the sign. In r²SCAN, PBEsol and RPBE that flux has a lower activation energy along the boundary. They span 0.25 eV, or 16% of the largest."}, "log10_rates": {"about": "The common logarithm of (kT/h) exp(−E/kT), per second, with that activation energy as E. The prefactor is assumed, and entropies and correlation are left out, so it may be off by a few powers of ten.", "at_100_C": {"easiest direction": {"r²SCAN": -2.6, "PBEsol": -4.0, "RPBE": -0.2, "spread": 3.8}, "perfect crystal": {"r²SCAN": -9.1, "PBEsol": -10.5, "RPBE": -6.2, "spread": 4.3}}, "at_400_C": {"easiest direction": {"r²SCAN": 4.5, "PBEsol": 3.8, "RPBE": 5.9, "spread": 2.1}, "perfect crystal": {"r²SCAN": 0.9, "PBEsol": 0.2, "RPBE": 2.6, "spread": 2.4}}}}, "structures": {"of": "Sb in place of Cu, with one Cu vacancy, at the boundary, relaxed in r²SCAN", "cell_A": [[10.727, 0.0, 0.0], [3.5757, 7.9954, 0.0], [0.0, 0.0, 24.6857]], "boundary_at_z_A": 12.34, "symbols": "Cu Cu Cu Cu Cu Cu Cu Cu Cu Cu Cu Cu Cu Cu Cu Cu Cu Cu Cu Cu Cu Cu Cu Cu Cu Cu Cu Cu Cu Cu Cu Cu Cu Cu Cu Cu Cu Cu Cu Cu Cu Cu Cu Cu Cu Cu Cu Cu Cu Cu Cu Cu Cu Cu Cu Cu Cu Cu Cu Cu Cu Cu Cu Cu Cu Cu Cu Cu Cu Cu Cu Cu Cu Cu Cu Cu Cu Cu Cu Cu Cu Cu Cu Cu Cu Cu Cu Cu Cu Cu Cu Cu Cu Cu Cu Cu Cu Cu Cu Cu Cu Cu Cu Cu Cu Cu Cu Cu Cu Cu Cu Cu Cu Cu Cu Cu Cu Cu Cu Cu Cu Cu Cu Cu Cu Cu Cu Cu Cu Cu Cu Cu Cu Cu Cu Cu Cu Cu Cu Cu Cu Cu Cu Cu Cu Cu Cu Cu Cu Cu Cu Cu Cu Cu Cu Cu Cu Cu Cu Cu Cu Cu Cu Cu Cu Cu Cu Cu Cu Cu Cu Cu Cu Cu Cu Cu Cu Cu Sb", "lowest_form_A": [[-0.89, 3.9, 0.0], [0.89, 2.36, 1.13], [2.68, 0.77, 1.67], [2.68, 0.77, 23.01], [0.89, 2.36, 23.55], [2.68, 3.9, 0.0], [4.47, 2.36, 1.13], [6.26, 0.77, 1.67], [6.26, 0.77, 23.01], [4.47, 2.36, 23.55], [0.89, 7.9, 0.0], [2.68, 6.36, 1.13], [4.47, 4.77, 1.67], [4.47, 4.77, 23.01], [2.68, 6.36, 23.55], [6.26, 3.9, 0.0], [8.04, 2.36, 1.13], [9.83, 0.77, 1.67], [9.83, 0.77, 23.01], [8.04, 2.36, 23.55], [4.47, 7.9, 0.0], [6.26, 6.36, 1.13], [8.04, 4.77, 1.67], [8.04, 4.77, 23.01], [6.26, 6.36, 23.55], [8.04, 7.9, 0.0], [9.83, 6.36, 1.13], [11.62, 4.77, 1.67], [11.62, 4.77, 23.01], [9.83, 6.36, 23.55], [-0.89, 3.21, 2.57], [0.89, 1.57, 3.4], [0.89, 3.99, 4.17], [-0.89, 2.39, 4.99], [0.89, 0.79, 5.79], [0.9, 3.19, 6.6], [2.66, 1.6, 7.41], [0.9, -0.0, 8.21], [0.89, 2.4, 9.05], [2.64, 0.8, 9.84], [-0.86, 3.2, 10.73], [2.89, -0.07, 12.35], [0.92, -0.76, 13.95], [-0.85, 3.18, 13.95], [2.65, 0.79, 14.85], [0.89, 2.39, 15.64], [0.9, -0.01, 16.48], [2.66, 1.59, 17.28], [0.9, 3.19, 18.09], [0.89, 0.79, 18.9], [-0.89, 2.39, 19.7], [0.89, 3.99, 20.51], [0.89, 1.57, 21.28], [-0.89, 3.21, 22.12], [2.68, 3.21, 2.57], [4.47, 1.57, 3.41], [4.47, 3.99, 4.16], [2.67, 2.39, 4.98], [4.46, 0.8, 5.79], [4.46, 3.19, 6.57], [6.26, 1.6, 7.38], [4.45, 0.01, 8.18], [4.45, 2.42, 8.95], [6.25, 0.79, 9.75], [2.65, 3.22, 10.73], [4.49, 1.63, 11.21], [6.23, 0.05, 12.34], [4.49, 1.62, 13.48], [2.64, 3.2, 13.94], [6.25, 0.78, 14.94], [4.44, 2.41, 15.73], [4.45, 0.0, 16.51], [6.26, 1.6, 17.31], [4.46, 3.19, 18.11], [4.46, 0.79, 18.9], [2.67, 2.39, 19.7], [4.47, 3.98, 20.52], [4.47, 1.57, 21.28], [2.68, 3.21, 22.12], [0.89, 7.21, 2.56], [2.68, 5.57, 3.41], [2.68, 7.99, 4.16], [0.89, 6.4, 4.97], [2.68, 4.79, 5.8], [2.69, 7.2, 6.56], [4.47, 5.58, 7.38], [2.67, 4.0, 8.22], [2.7, 6.43, 8.95], [4.47, 4.78, 9.8], [0.86, 7.2, 10.63], [2.7, 5.65, 11.2], [4.49, 4.08, 12.34], [2.7, 5.64, 13.48], [0.85, 7.19, 14.06], [4.46, 4.77, 14.89], [2.7, 6.43, 15.74], [2.66, 3.98, 16.46], [4.46, 5.58, 17.3], [2.69, 7.19, 18.12], [2.68, 4.78, 18.89], [0.89, 6.39, 19.72], [2.68, 7.99, 20.53], [2.68, 5.56, 21.28], [0.89, 7.21, 22.12], [6.26, 3.21, 2.57], [8.05, 1.57, 3.41], [8.05, 3.99, 4.17], [6.26, 2.4, 4.98], [8.06, 0.8, 5.8], [8.06, 3.2, 6.57], [9.86, 1.59, 7.42], [8.06, 0.01, 8.19], [8.07, 2.41, 8.95], [9.87, 0.78, 9.85], [6.26, 3.22, 10.65], [8.02, 1.61, 11.21], [9.65, -0.05, 12.35], [8.02, 1.6, 13.48], [6.26, 3.21, 14.03], [9.87, 0.77, 14.84], [8.07, 2.4, 15.73], [8.06, -0.0, 16.5], [9.86, 1.58, 17.28], [8.05, 3.19, 18.11], [8.05, 0.79, 18.89], [6.26, 2.39, 19.71], [8.05, 3.99, 20.52], [8.05, 1.57, 21.28], [6.26, 3.21, 22.12], [4.47, 7.2, 2.56], [6.26, 5.57, 3.41], [6.26, 7.99, 4.16], [4.47, 6.39, 4.97], [6.26, 4.78, 5.79], [6.25, 7.19, 6.56], [8.04, 5.59, 7.38], [6.25, 3.99, 8.19], [6.24, 6.42, 8.95], [8.05, 4.76, 9.77], [4.5, 7.24, 10.74], [6.28, 5.61, 11.21], [8.03, 4.05, 12.34], [6.28, 5.6, 13.48], [8.06, 4.74, 14.92], [6.24, 6.41, 15.74], [6.25, 3.98, 16.49], [8.04, 5.59, 17.3], [6.25, 7.19, 18.12], [6.26, 4.78, 18.89], [4.47, 6.38, 19.71], [6.26, 7.99, 20.53], [6.26, 5.56, 21.28], [4.47, 7.2, 22.12], [8.05, 7.2, 2.56], [9.83, 5.57, 3.41], [9.83, 7.99, 4.16], [8.04, 6.39, 4.97], [9.84, 4.8, 5.8], [9.83, 7.21, 6.56], [11.63, 5.6, 7.38], [9.85, 3.99, 8.21], [9.83, 6.42, 8.92], [11.61, 4.8, 9.78], [8.06, 7.22, 10.58], [9.79, 5.64, 11.2], [11.61, 4.35, 12.34], [9.79, 5.62, 13.48], [8.06, 7.2, 14.1], [11.61, 4.79, 14.91], [9.83, 6.41, 15.77], [9.85, 3.98, 16.48], [11.63, 5.6, 17.31], [9.83, 7.2, 18.13], [9.84, 4.79, 18.88], [8.04, 6.39, 19.71], [9.83, 7.99, 20.52], [9.83, 5.57, 21.28], [8.05, 7.2, 22.12], [0.92, 1.68, 12.29]], "top_of_the_easiest_route_A": [[-0.89, 3.9, 0.0], [0.89, 2.36, 1.13], [2.68, 0.77, 1.67], [2.68, 0.77, 23.01], [0.89, 2.36, 23.55], [2.68, 3.9, 0.0], [4.47, 2.36, 1.13], [6.26, 0.77, 1.67], [6.26, 0.77, 23.01], [4.47, 2.36, 23.55], [0.89, 7.9, 0.0], [2.68, 6.36, 1.13], [4.47, 4.77, 1.67], [4.47, 4.77, 23.01], [2.68, 6.36, 23.55], [6.26, 3.9, 0.0], [8.04, 2.36, 1.13], [9.83, 0.77, 1.67], [9.83, 0.77, 23.01], [8.04, 2.36, 23.55], [4.47, 7.9, 0.0], [6.26, 6.36, 1.13], [8.04, 4.77, 1.67], [8.04, 4.77, 23.01], [6.26, 6.36, 23.55], [8.04, 7.9, 0.0], [9.83, 6.36, 1.13], [11.62, 4.77, 1.67], [11.62, 4.77, 23.01], [9.83, 6.36, 23.55], [-0.89, 3.22, 2.56], [0.9, 1.58, 3.41], [0.9, 4.0, 4.16], [-0.89, 2.41, 4.96], [0.9, 0.81, 5.78], [0.89, 3.22, 6.56], [2.69, 1.63, 7.37], [0.91, 0.02, 8.16], [0.89, 2.47, 8.94], [2.77, 0.79, 9.74], [-0.92, 3.39, 10.8], [2.8, -0.07, 12.42], [0.85, -0.7, 14.05], [0.39, 1.95, 13.73], [2.6, 0.77, 14.9], [0.9, 2.37, 15.91], [0.85, -0.05, 16.52], [2.72, 1.51, 17.33], [0.88, 3.15, 18.19], [0.89, 0.75, 18.9], [-0.92, 2.35, 19.73], [0.88, 3.96, 20.55], [0.89, 1.55, 21.28], [-0.9, 3.19, 22.13], [2.68, 3.21, 2.56], [4.48, 1.58, 3.41], [4.48, 4.01, 4.16], [2.69, 2.42, 4.97], [4.49, 0.82, 5.79], [4.48, 3.24, 6.55], [6.28, 1.64, 7.37], [4.52, 0.02, 8.19], [4.49, 2.46, 8.92], [6.26, 0.86, 9.78], [2.76, 3.35, 10.57], [4.46, 1.72, 11.26], [6.33, 0.36, 12.29], [4.47, 1.43, 13.54], [2.71, 3.13, 14.02], [6.39, 0.69, 14.82], [4.48, 2.35, 15.74], [4.52, -0.08, 16.36], [6.24, 1.53, 17.3], [4.48, 3.15, 18.14], [4.49, 0.74, 18.88], [2.69, 2.36, 19.72], [4.47, 3.97, 20.53], [4.47, 1.55, 21.28], [2.68, 3.2, 22.12], [0.89, 7.21, 2.56], [2.68, 5.58, 3.4], [2.68, 8.0, 4.16], [0.89, 6.41, 4.98], [2.68, 4.82, 5.78], [2.67, 7.22, 6.57], [4.48, 5.63, 7.36], [2.67, 4.05, 8.17], [2.67, 6.45, 8.94], [4.49, 4.85, 9.74], [0.85, 7.26, 10.73], [2.72, 5.73, 11.23], [4.47, 4.09, 12.34], [2.76, 5.63, 13.51], [0.66, 6.93, 13.68], [4.47, 4.73, 14.95], [2.66, 6.31, 15.8], [2.7, 3.92, 16.55], [4.47, 5.55, 17.34], [2.65, 7.14, 18.14], [2.67, 4.75, 18.92], [0.87, 6.34, 19.71], [2.67, 7.96, 20.53], [2.68, 5.55, 21.28], [0.89, 7.19, 22.12], [6.26, 3.22, 2.56], [8.05, 1.58, 3.4], [8.05, 4.01, 4.15], [6.27, 2.42, 4.97], [8.05, 0.81, 5.79], [8.06, 3.22, 6.55], [9.83, 1.62, 7.38], [8.03, 0.03, 8.22], [8.07, 2.48, 8.94], [9.81, 0.82, 9.79], [6.23, 3.27, 10.6], [8.05, 1.73, 11.22], [9.72, 0.03, 12.41], [8.29, 1.86, 13.49], [6.2, 3.13, 14.0], [9.65, 0.57, 14.98], [8.01, 2.37, 15.78], [7.96, -0.13, 16.53], [9.78, 1.53, 17.33], [8.03, 3.16, 18.14], [8.01, 0.74, 18.91], [6.25, 2.36, 19.72], [8.04, 3.96, 20.54], [8.03, 1.54, 21.29], [6.25, 3.2, 22.13], [4.47, 7.21, 2.56], [6.27, 5.58, 3.41], [6.27, 8.01, 4.16], [4.47, 6.42, 4.97], [6.28, 4.82, 5.79], [6.28, 7.22, 6.56], [8.09, 5.62, 7.4], [6.29, 4.05, 8.18], [6.31, 6.44, 8.93], [8.1, 4.85, 9.85], [4.49, 7.22, 10.58], [6.25, 5.69, 11.2], [7.83, 4.13, 12.31], [6.17, 5.64, 13.49], [7.91, 4.75, 14.93], [6.22, 6.41, 15.74], [6.23, 3.95, 16.53], [8.04, 5.55, 17.28], [6.28, 7.15, 18.11], [6.26, 4.76, 18.91], [4.47, 6.37, 19.72], [6.26, 7.96, 20.52], [6.26, 5.55, 21.29], [4.47, 7.2, 22.12], [8.05, 7.21, 2.56], [9.84, 5.58, 3.4], [9.84, 8.0, 4.17], [8.06, 6.42, 4.98], [9.84, 4.81, 5.78], [9.85, 7.21, 6.6], [11.6, 5.62, 7.4], [9.84, 4.03, 8.21], [9.84, 6.43, 9.08], [11.58, 4.88, 9.85], [8.13, 7.26, 10.74], [9.83, 5.74, 11.76], [11.8, 4.24, 12.36], [9.77, 3.99, 13.7], [8.36, 6.9, 13.64], [11.7, 4.68, 14.92], [9.84, 6.26, 15.56], [9.8, 3.93, 16.45], [11.58, 5.5, 17.3], [9.8, 7.11, 18.09], [9.81, 4.73, 18.9], [8.04, 6.35, 19.72], [9.82, 7.95, 20.52], [9.82, 5.54, 21.28], [8.04, 7.19, 22.12], [1.01, 1.66, 11.41]]}, "notes_on_the_results": {"doubts": ["For Sb in place of Cu, with one Cu vacancy, at the boundary: in this narrow cell it can travel through its periodic image, by a closed row of displaced atoms or by leaving a part of itself behind, which is no lone defect's route. Such forms, and the hops whose proposed paths do so, were set aside. "]}, "run_times": ["search for forms and paths on the learned potential PET-MAD, 22 runs (107 to 181 atoms): 2 to 4,158 s each on 8 vCPUs (AMD EPYC, Intel Xeon).", "search for forms and paths on the learned potential PET-MAD, 3 runs (179 to 181 atoms): 400 to 5,384 s each on 16 vCPUs (AMD EPYC, Intel Xeon).", "force constants on the learned potential PET-MAD, from which DFT's optimiser starts, 19 runs (179 to 181 atoms): 59 to 366 s each on 8 vCPUs (AMD EPYC, Intel Xeon).", "r²SCAN relaxations of forms, paths and saddles in the DFT code, 24 runs (179 to 181 atoms): 9 to 105 s each on one H100.", "r²SCAN single point, with a search for lower electronic states, in the DFT code, 18 runs (179 to 181 atoms): 60 to 72 s each on one H100.", "PBEsol stresses of the perfect crystal, for its lattice, in the DFT code (1 atoms): 4 s on 16 vCPUs (AMD EPYC).", "PBEsol single point, with a search for lower electronic states, in the DFT code, 7 runs (179 to 181 atoms): 28 to 32 s each on one H100.", "RPBE stresses of the perfect crystal, for its lattice, in the DFT code (1 atoms): 5 s on 16 vCPUs (AMD EPYC).", "RPBE single point, with a search for lower electronic states, in the DFT code, 7 runs (179 to 181 atoms): 29 to 41 s each on one H100.", "r²SCAN single point, with a search for lower electronic states, in the DFT code, 6 runs (107 to 180 atoms): 357 to 819 s each on 16 vCPUs (AMD EPYC, Intel Xeon).", "PBEsol single point, with a search for lower electronic states, in the DFT code (180 atoms): 609 s on 16 vCPUs (AMD EPYC).", "RPBE single point, with a search for lower electronic states, in the DFT code (180 atoms): 500 s on 16 vCPUs (AMD EPYC).", "r²SCAN relaxations of forms, paths and saddles in the DFT code, 5 runs (107 to 108 atoms): 113 to 264 s each on 8 vCPUs (AMD EPYC, Intel Xeon).", "r²SCAN single point, with a search for lower electronic states, in the DFT code (108 atoms): 29 s on one H200.", "PBEsol single point, with a search for lower electronic states, in the DFT code, 4 runs (107 to 108 atoms): 311 to 496 s each on 8 vCPUs (AMD EPYC).", "RPBE single point, with a search for lower electronic states, in the DFT code, 4 runs (107 to 108 atoms): 311 to 351 s each on 8 vCPUs (AMD EPYC)."]}